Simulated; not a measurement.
{"film": "amorphous InGaZnO₄", "defect": "one added Cl", "series": "Added Cl atoms in amorphous InGaZnO₄, from site to site", "method": "Plane-wave PAW DFT in our DFT code, at the one k-point (¼, ¼, ¼) and at the film's own fixed lattice. r²SCAN found the structures, with the middle of a smooth cutoff at 330 eV in the searches and then at 540 eV. HSE06, DD-PBE0 and HISS are single points at those structures, at 510 eV. DD-PBE0 has 1/ε∞ = 0.276 of exact exchange, by the film's calculated ε∞, and HISS is a double range-separated hybrid. An even number of electrons was relaxed without spin, and then tested for a lower magnetic state in r²SCAN, but not in the hybrids. \"HSE06, relaxed\" is no single point, but has each structure converged again in HSE06. At each charge DFT relaxed starting structures about the site. Where a first round of those gave a form of the wanted sort, with an even number of electrons, a learned potential proposed more. The lowest form of that sort was taken, which needn't be the lowest in the cell. Where hops were searched, it then settled, step by step, into any lower minimum that it reaches with its charge kept, either over less than 0.2 eV or, if that minimum is no hop away, by a way no higher than its lowest hop. The film wasn't annealed about it. Only the ion Cl⁻ was searched, between the film's atoms or in the place of an O that it pushes out. The first starts lay within about 3.5 Å of the chosen O, and were followed wherever they relaxed to. A formation energy has the Fermi level at the same method's conduction edge, counts Cl from ½Cl₂ at rest, and has Kumagai and Oba's correction for a charge's images. The edges are from a 2×2×2 mesh through Γ. Electrons that spread over more than a quarter of the atoms are the band's, and give no value. Atoms' charges and spins, lengths and harmonic wavenumbers are r²SCAN's, the last with all but the defect's own atoms held. A free energy adds the ideal gases, those atoms' modes and an O₂'s spin states, less the chosen O's three modes for each O of the film that those atoms include or replace, and no other change in the film's vibrations or edges. To see whether the glass itself had relaxed, each of r²SCAN's forms was undone and relaxed, which can miss a gain. A form one hop away wasn't, and may include one. It's the end of a hop that was recorded, and others may end lower. In, Ga and Zn count as bonded to O, F or N within 2.65, 2.35 and 2.5 Å, and to Cl within 0.35 more. Two anions are bonded within 2.1 Å, or 2.3 with Cl. A metal's count of O leaves out an added O₂. Its bond to O is broken or made if it passes that length by 0.15 Å on both sides. Coordinates are in Å from the middle of the defect's anions, or from the O that has most of a lone hole, as are a form's distances to the chosen site and to other forms. The film's change leaves out any atom that is added or taken out, with its bonds.", "film's_making": "The film is modelled by 8 cubic, periodic and stoichiometric cells of 168 atoms, with no surface and no hydrogen of their own. A learned potential cooled each from a melt, at 10 K/ps from 1,900 to 700 K, at no pressure. r²SCAN relaxed the cells to zero pressure, though a cube keeps a shear stress of about 1 GPa, and aged them: it put a vacancy (neutral, and +2) or a proton at each O, or a hydride beside each metal atom, relaxed, undid that and relaxed again, and kept any form that was over 0.04 eV lower with no O–O or metal–metal bond. A wider search can still find lower ones. A sputtered or ALD film isn't made so, and its structure may differ.", "known_errors": "At 30 sites of ten such defects in three compositions, r²SCAN's search was repeated with up to twice the starts and other random shakes. Of their 55 forms, 51 kept their energy within 0.05 eV. The other four differed by 0.3 to 0.5 eV (20 to 35% of r²SCAN's mean gap), two each way, so a search can miss a lower form. In cells four times as large, relaxed again in r²SCAN at the lower cutoff and with no new search, 55 formation energies moved by 0.13 eV, and 39 levels by 0.12 (root mean squares; both about 9% of that gap). Those of charged added O, of two holes and of two trapped electrons moved by up to 0.5. At the same structures, 16 r²SCAN levels differed in VASP by 0.04 eV, and 47 formation energies by 0.08 (root mean squares; 3 and 6% of that gap).", "lab_check": "No energy or level of this defect in an amorphous film was compared with a measurement, so those and their trends with composition are unchecked. In crystals, the enthalpies of making ZnCl₂, GaCl₃ and InCl₃ from their metals' oxides and Cl₂, with O₂ given off, were compared with measured ones, at 298 K and with r²SCAN's harmonic modes. HSE06's were 0.06 eV off for each Cl (a root mean square; 25% of these small enthalpies), within our bar of 0.2 eV, r²SCAN's 28%, DD-PBE0's 24% and HISS's 9%. HSE06's changes between metals were off by 12% of the measured changes, within our bar of 50%. None has dispersion, which would lower these open crystals, so errors may cancel there. HSE06's gap of amorphous InGaZnO₄ is 21% under measured ones, and DD-PBE0's and HISS's are 8 to 9% over.", "cell": {"atoms": "In24 Ga24 Zn24 O96", "side_Å": 12.93, "film's_density_g/cm³": 5.84}, "site": "cell 1, site 94, an O that was chosen at random, apart from its cell's others", "cell's_gap_eV": {"r²SCAN": 1.29, "HSE06": 2.4, "DD-PBE0": 3.35, "HISS": 3.29, "HSE06, relaxed": 2.44}, "calculated_static_permittivity_in_the_correction": 13.1, "charges": [{"charge": "−1", "starting_structures": "45", "it_is": "a chloride ion", "its_anions": [{"atom": "Cl", "its_metals_(and_how_many_O_each_has)": "In at 2.57 Å (4 O), In at 2.81 Å (4 O), In at 2.93 Å (5 O)", "Bader_charge_e": -0.65}], "from_the_chosen_site_Å": 3.85, "film's_change": {"furthest_move": "O by 1.42 Å", "move_over_0.5_Å": "4 O, 1 Zn and 1 In", "bonds_broken": "3 In–O and 1 Zn–O", "bonds_made": "3 In–O and 1 Zn–O"}, "atoms_within_3.5_Å_xyz": "Cl 0.00 0.00 0.00; In 1.68 1.63 -1.06; In 2.01 -1.65 -1.05; O 1.59 -0.07 -2.37; In -1.69 1.48 1.88; O -1.49 -0.58 2.53; O 0.38 1.92 2.48; Ga 0.27 -0.96 3.00; O -2.01 2.26 -0.99; O 1.93 -0.54 2.53", "its_own_atoms'_wavenumbers_cm⁻¹": [235, 145, 111], "formation_energy_eV": {"r²SCAN": -1.25, "HSE06": -1.11, "DD-PBE0": -1.57, "HISS": -1.68, "HSE06, relaxed": -1.14}, "of_which_the_images'_correction_in_r²SCAN_eV": 0.07, "to_add_for_a_free_energy_eV": {"against": "1 bar of Cl₂"}}], "notes": ["At charge −1, the film doesn't go back once the defect is undone, but in r²SCAN stays 0.06 eV over where it began."], "note_on_the_runs": "A run of rough relaxations has up to four, with the time of all and the steps of the longest.", "run_times": ["rough r²SCAN relaxations of a search, in our DFT code, 12 runs (169 atoms): 84 to 1,082 s each on 8 vCPUs (AMD EPYC, Intel Xeon).", "relaxations with a learned potential, and not DFT (169 atoms): 6 s on one shared H100.", "rough r²SCAN relaxations of a search, in our DFT code, 3 runs (168 atoms): 51 to 854 s each on 4 vCPUs (AMD EPYC).", "r²SCAN relaxation and single point, in our DFT code, 3 runs (168 to 169 atoms): 192 to 215 s each on 8 vCPUs (AMD EPYC, Intel Xeon).", "single points in HSE06, DD-PBE0, HISS, with the search for lower states, in our DFT code (169 atoms): 51 s on one H100.", "HSE06 relaxation and single point, in our DFT code (169 atoms): 25 s on one H100.", "r²SCAN force constants by finite differences, in our DFT code, 2 runs (168 to 169 atoms): 167 to 347 s each on 8 vCPUs (AMD EPYC, Intel Xeon).", "the molecule Cl₂ in each method, with its modes, in our DFT code (2 atoms): 143 s on 8 vCPUs (AMD EPYC).", "single points in HSE06, DD-PBE0, HISS, with the search for lower states, in our DFT code (168 atoms): 60 s on one H200.", "HSE06 relaxation and single point, in our DFT code (168 atoms): 20 s on one H200.", "single points in r²SCAN, HSE06, DD-PBE0, HISS, with the search for lower states, in our DFT code (168 atoms): 117 s on one H200.", "single points in HSE06, with the search for lower states, in our DFT code (168 atoms): 53 s on one H200."]}